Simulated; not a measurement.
{"formula": "LuAu3", "space_group": "Pmmn", "property": "orbital make-up of the electronic states", "method": {"name": "r²SCAN, with Löwdin's projections of the states", "program": "our DFT code", "known_error": "In our tests on 61 crystals, our DFT code and VASP agreed within 0.05 eV on a centre and 1 point on a share nine times in ten, but another choice of orbitals often changes a share by 10 to 60% of itself, and typically moves a centre by 0.1 eV, or by 0.3 for an early metal's d and 0.7 for a metal's p."}, "notes": ["Our DFT code projects the states on free atoms' orbitals, made orthogonal by Löwdin's method, and our own script averages over energy, so counts and shares are approximate.", "A shell's centre is the mean energy of the middle 80% of its filled states, over all its element's atoms, and its marks are the means around their 10% and 90% points. Its count includes its share of the bonds, so a formally empty shell has one too.", "Energies are from the Fermi level, and states are counted down to −12 eV, or −17 for Lu 5d. A shell may have gaps between its marks, so its centre is a mean and needn't be a level. Weight in a distant band can pull a mark far out, and the centre too.", "Densities of states are of both spins, and are converged to about 5%, except beside narrow peaks and in dips. Those at the Fermi level are averaged over about 0.1 eV, so beside a steep edge they take in its tail.", "The d shell of Lu is wide enough to take in part of the neighbours' states, so its weight in the filled states and at the Fermi level can be too high.", "r²SCAN puts Lu's filled 4f levels too high, so their centre is too shallow.", "These states are calculated without spin–orbit coupling, which would split Au 5d and Lu 4f."], "caution": "Some of these results are doubtful; see the notes after them.", "values": {"filled_shells": {"Lu 5d": {"electrons_per_atom": 2.4, "centre_eV": -3.42, "lower_mark_eV": -6.6, "upper_mark_eV": -0.4}, "Lu 4f": {"electrons_per_atom": 14.0, "centre_eV": -5.15, "lower_mark_eV": -5.3, "upper_mark_eV": -5.0}, "Au 5d": {"electrons_per_atom": 9.6, "centre_eV": -4.75, "lower_mark_eV": -6.3, "upper_mark_eV": -3.1}}, "states_at_the_fermi_level_per_eV_per_atom": 0.33, "mean_states_per_eV_per_atom_in_ranges_from_the_fermi_level": {"−1.5 to 0 eV": 0.33, "−0.3 to 0 eV": 0.36, "0 to 0.3 eV": 0.31, "0 to 1.5 eV": 0.32}, "shares_at_the_fermi_level_percent": {"Lu 5d": 42, "Au 5d": 14, "the rest": 44}, "states_at_the_fermi_level_per_eV_per_atom_of_its_element": {"Lu 5d": 0.56, "Lu 4f": 0.001, "Au 5d": 0.059}}, "structure": {"origin_choice": 2, "cell": {"a": 4.955, "b": 6.046, "c": 5.081}, "sites": [["Lu", "2a", 0.25, 0.25, 0.1554], ["Au", "2b", 0.25, 0.75, 0.1626], ["Au", "4e", 0.25, 0.505, 0.6612]], "relaxed_in": "r²SCAN", "starting_structure": "a calculated one from the Materials Project"}, "ground_state": {"method": "r²SCAN", "program": "our DFT code", "energy_above_hull_meV_per_atom": 0, "magnetic_order": "none"}, "notes_on_the_results": {"notes": ["Within 1.5 eV of the Fermi level the density of states, per eV and atom and averaged over about 0.1 eV, is highest (0.40) at −0.50 eV. Within 1.5 eV of the Fermi level it is lowest (0.27) at −1.10 eV.", "The rest of the states lies in shells that aren't named, such as most elements' outer s, or in no orbital, as between the atoms. At the Fermi level it is so large that the named shells are a poor description. Most metals' empty p shells aren't projected on, so their neighbours' counts and shares take in part of that weight.", "The remaining notes are on the crystal's structure and ground state.", "Learned potentials relaxed some other structures of this formula and put them higher, and DFT didn't calculate them, so one may still be lower."]}, "run_times": {"this_property": ["Our DFT code, r²SCAN single point with density of states (8 atoms, 294 k-points, 1,859-point k-mesh for the density of states): 26 s on 16 vCPUs (AMD EPYC)."]}}